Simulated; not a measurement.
{"formula": "C10H8O4", "space_group": "P-1", "property": "electric field gradients and quadrupole couplings", "method": {"name": "r²SCAN+rVV10", "program": "dft", "known_error": "In our tests on 74 crystals, 83 quadrupole couplings of various elements lay typically 10% from the measured ones, and within 25% four times in five, though small ones can be far off."}, "notes": ["The gradients are for atoms at rest. Vzz is the tensor's principal value of largest size. A coupling is the size of eQVzz/h, for the isotope's tabulated quadrupole moment Q (Stone, IAEA, INDC(NDS)-0833, 2021). A site's number counts its element's sites in the structure's order.", "Our tests had no ²H. Where water or a CH₃, NH₃ or NH₄ group turns, a measured coupling is an average, and can be far smaller.", "The remaining notes are on the crystal's structure and ground state.", "In a crystal of molecules, the gap in r²SCAN+rVV10 was typically 35 to 45% narrower than by G₀W₀ in our tests."], "caution": "Some of these results are doubtful; see the notes after them.", "structure": {"cell": {"a": 6.603, "b": 7.027, "c": 9.458, "alpha": 68.36, "beta": 85.39, "gamma": 69.98}, "sites": [["C", "2i", 0.1115, 0.4576, 0.2271], ["C", "2i", 0.1929, 0.2178, 0.268], ["C", "2i", 0.1965, 0.1397, 0.5513], ["C", "2i", 0.2264, 0.0747, 0.4247], ["C", "2i", 0.2395, 0.1307, 0.1564], ["C", "2i", 0.2413, 0.9898, 0.6988], ["C", "2i", 0.2997, 0.8513, 0.4551], ["C", "2i", 0.3175, 0.7645, 0.7238], ["C", "2i", 0.3202, 0.9026, 0.191], ["C", "2i", 0.3421, 0.6975, 0.6012], ["H", "2i", 0.0574, 0.4871, 0.7451], ["H", "2i", 0.1241, 0.5429, 0.1063], ["H", "2i", 0.1413, 0.3109, 0.5348], ["H", "2i", 0.2008, 0.5069, 0.2916], ["H", "2i", 0.2235, 0.2331, 0.037], ["H", "2i", 0.2783, 0.9424, 0.9133], ["H", "2i", 0.3995, 0.5264, 0.6189], ["H", "2i", 0.4508, 0.4763, 0.8726], ["O", "2i", 0.2134, 0.0603, 0.8159], ["O", "2i", 0.3376, 0.7718, 0.3404], ["O", "2i", 0.3644, 0.6238, 0.8685], ["O", "2i", 0.3784, 0.8061, 0.1008]], "relaxed_in": "r²SCAN+rVV10", "starting_structure": "a measured one from the Crystallography Open Database"}, "values": {"sites": {"C1": {"Vzz_1e21_V_per_m2": 0.89, "asymmetry": 0.59}, "C2": {"Vzz_1e21_V_per_m2": 4.34, "asymmetry": 0.19}, "C3": {"Vzz_1e21_V_per_m2": 1.63, "asymmetry": 0.16}, "C4": {"Vzz_1e21_V_per_m2": 1.46, "asymmetry": 0.11}, "C5": {"Vzz_1e21_V_per_m2": 1.25, "asymmetry": 0.94}, "C6": {"Vzz_1e21_V_per_m2": -2.83, "asymmetry": 0.31}, "C7": {"Vzz_1e21_V_per_m2": -3.69, "asymmetry": 0.62}, "C8": {"Vzz_1e21_V_per_m2": -3.09, "asymmetry": 0.1}, "C9": {"Vzz_1e21_V_per_m2": -3.67, "asymmetry": 0.29}, "C10": {"Vzz_1e21_V_per_m2": 1.29, "asymmetry": 0.16}, "H1": {"Vzz_1e21_V_per_m2": 2.8, "asymmetry": 0.01, "isotope": "2H", "quadrupole_coupling_size_MHz": 0.193, "highest_NQR_line_MHz": 0.145}, "H2": {"Vzz_1e21_V_per_m2": 2.78, "asymmetry": 0.04, "isotope": "2H", "quadrupole_coupling_size_MHz": 0.192, "highest_NQR_line_MHz": 0.146}, "H3": {"Vzz_1e21_V_per_m2": 2.92, "asymmetry": 0.08, "isotope": "2H", "quadrupole_coupling_size_MHz": 0.202, "highest_NQR_line_MHz": 0.155}, "H4": {"Vzz_1e21_V_per_m2": 2.78, "asymmetry": 0.02, "isotope": "2H", "quadrupole_coupling_size_MHz": 0.192, "highest_NQR_line_MHz": 0.145}, "H5": {"Vzz_1e21_V_per_m2": 2.89, "asymmetry": 0.09, "isotope": "2H", "quadrupole_coupling_size_MHz": 0.2, "highest_NQR_line_MHz": 0.155}, "H6": {"Vzz_1e21_V_per_m2": 3.11, "asymmetry": 0.15, "isotope": "2H", "quadrupole_coupling_size_MHz": 0.215, "highest_NQR_line_MHz": 0.169}, "H7": {"Vzz_1e21_V_per_m2": 2.86, "asymmetry": 0.1, "isotope": "2H", "quadrupole_coupling_size_MHz": 0.198, "highest_NQR_line_MHz": 0.153}, "H8": {"Vzz_1e21_V_per_m2": 3.23, "asymmetry": 0.14, "isotope": "2H", "quadrupole_coupling_size_MHz": 0.223, "highest_NQR_line_MHz": 0.175}, "O1": {"Vzz_1e21_V_per_m2": 15.2, "asymmetry": 0.66, "Vzz_axis": "at 46° to the line to its nearest atom, an H", "isotope": "17O", "quadrupole_coupling_size_MHz": 9.41, "highest_NQR_line_MHz": 2.63}, "O2": {"Vzz_1e21_V_per_m2": 14.9, "asymmetry": 0.14, "Vzz_axis": "at 27° to its shortest bond (to C)", "isotope": "17O", "quadrupole_coupling_size_MHz": 9.24, "highest_NQR_line_MHz": 2.76}, "O3": {"Vzz_1e21_V_per_m2": 15.1, "asymmetry": 0.64, "Vzz_axis": "at 43° to the line to its nearest atom, an H", "isotope": "17O", "quadrupole_coupling_size_MHz": 9.33, "highest_NQR_line_MHz": 2.62}, "O4": {"Vzz_1e21_V_per_m2": -12.0, "asymmetry": 0.68, "Vzz_axis": "at 90° to its shortest bond (to C)", "isotope": "17O", "quadrupole_coupling_size_MHz": 7.42, "highest_NQR_line_MHz": 2.07}}}, "ground_state": {"method": "r²SCAN+rVV10", "program": "dft", "energy_above_hull_meV_per_atom": 206, "magnetic_order": "none"}, "notes_on_the_results": {"notes": ["By Löwdin's projections, O1's p orbital along the axis of Vzz holds 1.33 electrons, and the two across it 1.77 each on average; O2's p orbital along the axis of Vzz holds 1.28 electrons, and the two across it 1.69 each on average; O3's p orbital along the axis of Vzz holds 1.33 electrons, and the two across it 1.76 each on average. These counts move charge from anions to cations, so they compare only between sites with like neighbours, and to about 0.03 electron. In our tests such counts followed large changes of a gradient, but not always those of about 10%.", "Where the asymmetry is near 1, Vzz's sign and axis say little.", "The remaining notes are on the crystal's structure and ground state.", "Its volume ends 6% smaller than in the measured structure from which it began. The calculation leaves out thermal and zero-point expansion."]}, "run_times": {"this_property": ["r²SCAN+rVV10 single point with electric field gradients (44 atoms, 120 k-points): 21 s on 16 vCPUs (Intel Xeon).", "r²SCAN+rVV10 single point (44 atoms, 120 k-points): 18 s on 16 vCPUs (AMD EPYC).", "Together these used 10 vCPU-minutes."]}}